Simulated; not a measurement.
{"formula": "MgGeF6·6H2O", "space_group": "P2_1/c", "property": "refractive index and optical absorption", "method": {"name": "r²SCAN+rVV10 by independent particles, moved to HSE06's gap, without excitons, local fields, phonons or spin–orbit coupling", "program": "dft", "known_error": "In our tests on three crystals of molecules or rare-gas atoms the refractive index was 6 to 9% too high, partly because their relaxed cells are denser than the measured ones."}, "notes": ["The onsets rest on HSE06's gap, which is too narrow in such crystals, and leave out excitons, which lower a real edge and so take back much of that error, or reverse it. In our two tests, that gap lay 0.3 and 0.4 eV above the measured edge of absorption.", "The remaining notes are on the crystal's structure and ground state.", "In a crystal of molecules, the gap in r²SCAN+rVV10 was typically 35 to 45% narrower than by G₀W₀ in our tests."], "structure": {"cell": {"a": 6.423, "b": 9.378, "c": 8.456, "beta": 98.89}, "sites": [["Mg", "2a", 0, 0, 0], ["Ge", "2d", 0.5, 0, 0.5], ["O", "4e", 0.0565, 0.0484, 0.7756], ["O", "4e", 0.164, 0.1769, 0.0908], ["O", "4e", 0.2765, 0.6158, 0.5329], ["H", "4e", 0.0442, 0.5738, 0.8178], ["H", "4e", 0.1929, 0.0386, 0.7411], ["H", "4e", 0.2699, 0.7183, 0.5158], ["H", "4e", 0.2364, 0.1797, 0.2003], ["H", "4e", 0.2449, 0.235, 0.0271], ["H", "4e", 0.3839, 0.5996, 0.6252], ["F", "4e", 0.2539, 0.5958, 0.9765], ["F", "4e", 0.3682, 0.1539, 0.4027], ["F", "4e", 0.4489, 0.066, 0.6905]], "relaxed_in": "r²SCAN+rVV10", "starting_structure": "a calculated one from the Materials Project"}, "values": {"refractive_index_at_long_wavelengths": 1.38, "electronic_permittivity": 1.89, "refractive_index_at_589_nm": 1.38, "refractive_index_at_589_nm_by_polarisation": {"along b": 1.37, "at 35° from a": 1.37, "at 43° from c": 1.4}, "birefringence_at_long_wavelengths": 0.022, "birefringence_at_589_nm": 0.022, "abbe_number": 100, "onset_of_direct_absorption_at_1_per_μm_eV": 7.41, "onset_above_band_gap_eV": 0.18, "onset_of_direct_absorption_at_10_per_μm_eV": 9.49, "direct_absorption_at_589_nm_per_μm": 0, "efficiency_of_an_ideal_solar_cell_0.5_μm_thick_by_direct_absorption_percent": 0.0}, "ground_state": {"method": "r²SCAN+rVV10", "program": "dft", "energy_above_hull_meV_per_atom": 6, "magnetic_order": "none"}, "notes_on_the_results": {"notes": ["Every transition is moved up by 1.42 eV, which makes the least direct gap 7.22 eV, as in HSE06. That is also its band gap.", "The transition across r²SCAN+rVV10's least direct gap, at Γ, is weak: its Kane energy 2|p|²/m is 0.42 eV, as a mean over polarisations. The first transition at that point whose mean Kane energy is 1 eV or more lies 1.98 eV higher.", "Some polarisation reaches 1 per μm at 7.26 eV, and at 7.86 eV all of them do, a spread of 0.60 eV. The first polarisation lies along b and the last at 37° from c, 90° apart.", "Up to 14 eV, the mean ε₂, smoothed by 0.1 eV, has peaks of 1.3 at 10.4 eV and 1.2 at 13.2 eV."]}, "run_times": {"this_property": ["HSE06 single point with band energies (52 atoms, 12 k-points, bands at 6 k-points): 42 s on 16 vCPUs (Intel Xeon).", "r²SCAN+rVV10 single point with independent-particle optics (52 atoms, 45 k-points, 245 bands, k·p interpolation between the k-points): 47 s on 16 vCPUs (Intel Xeon).", "r²SCAN+rVV10 single point with independent-particle optics (52 atoms, 45 k-points, 1 k-point for the optics, 90 empty bands): 36 s on 16 vCPUs (Intel Xeon).", "Together these used 33 vCPU-minutes."]}}